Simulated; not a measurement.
{"formula": "Cs2EuI2Cl2", "space_group": "I4/mmm", "property": "Mössbauer parameters", "of": {"nucleus": "151Eu"}, "method": {"name": "r²SCAN+rVV10", "program": "dft", "known_error": "In our tests its isomer shifts missed 26 measured ones by 1.3 mm/s on average, of a range of 14."}, "notes": ["The parameters are for atoms at rest. Velocities are for the γ ray of 21.54 keV. The coupling is eQVzz, for the ground level's tabulated quadrupole moment Q of +903 mb (Stone, IAEA, INDC(NDS)-0833, 2021).", "The isomer shift is against EuF₃, from the density at the nucleus by a straight line that is fitted to the measured shifts of 26 sites. It spreads the shifts of Eu(II) about half as widely again as they are measured. For Eu(III) it has held only in oxides and a fluoride. Beside Cl and Br, r²SCAN left that ion partly divalent, and its shift 4 mm/s too low. We haven't compared this nucleus's calculated couplings with measured ones.", "Spin–orbit coupling is left out, which can move the gradients at and beside Eu and I. In our tests it moved some heavy elements' by next to nothing, and Bi's in Bi₂Se₃ by over half.", "The gradients are those of the magnetic state, whose order, uneven filling of the orbitals or slight distortion can give a site a gradient or an asymmetry that the structure's symmetry forbids.", "The remaining notes are on the crystal's structure and ground state.", "r²SCAN can make the volume of a compound of divalent Eu 5% too small.", "r²SCAN puts europium's filled 4f states too high, so the real gap may be much wider than r²SCAN's.", "With spin–orbit coupling a gap in r²SCAN+rVV10 is usually too narrow, so it needn't be nearer the real one than the gap without.", "r²SCAN+rVV10 can choose the wrong magnetic order, or give one to a crystal that really has none."], "caution": "The crystal's structure or ground state is in some doubt; see the notes after the results.", "structure": {"cell": {"a": 5.589, "c": 19.017}, "sites": [["Cs", "4e", 0, 0, 0.3686], ["Eu", "2a", 0, 0, 0], ["I", "4e", 0, 0, 0.1688], ["Cl", "4c", 0, 0.5, 0]], "relaxed_in": "r²SCAN+rVV10", "starting_structure": "a guess, made by putting other elements into another crystal's structure, and relaxing or resizing it with learned potentials"}, "values": {"sites": {"Eu": {"isomer_shift_mm_per_s": -13.1, "quadrupole_coupling_mm_per_s": 7.14, "Vzz_1e21_V_per_m2": 5.68, "asymmetry": 0, "Vzz_axis": "along c"}}}, "ground_state": {"method": "r²SCAN+rVV10", "program": "dft", "energy_above_hull_meV_per_atom": 19, "magnetic_order": "ferromagnetic", "kind_of_order_is_decided_in_this_method": false}, "notes_on_the_results": {"notes": ["No hyperfine field is given, since in our tests at Eu and Gd its contact part was 3 to 8 times the whole measured field.", "The remaining notes are on the crystal's structure and ground state.", "The magnetic order is undecided, since the lowest states are too close to rank with confidence."]}, "run_times": {"this_property": ["r²SCAN+rVV10 single point with electric field gradients (7 atoms, 288 k-points, spin-polarised): 25 s on 16 vCPUs (Intel Xeon)."]}}